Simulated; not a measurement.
{"formula": "HfCo", "space_group": "Pm-3m", "property": "relaxed structure and ground state", "method": {"name": "LDA", "program": "dft", "in_general": "The crystal is relaxed with density functional theory in a plane-wave PAW code, using LDA, the local density approximation, with spin. DFT starts from a learned potential's guess (PET-MAD or PET-OMat) where that lies near the starting structure, and from the starting structure too where the guess goes far. A few collinear magnetic orders are tried wherever a moment survives, and the relaxation keeps the starting symmetry unless such an order lowers it. All this is at 0 K, for perfectly ordered crystals, without zero-point energy, spin–orbit coupling, a Hubbard U or long-range dispersion forces.", "caveats": ["Its PAW files were made for PBE, and in tests two programs' LDA formation energies typically differed by 0.01 eV per atom, and by 0.02 in oxides."]}, "structure": {"cell": {"a": 3.076}, "sites": [["Hf", "1a", 0, 0, 0], ["Co", "1b", 0.5, 0.5, 0.5]], "relaxed_in": "LDA", "starting_structure": "a measured one from the Crystallography Open Database", "before_relaxation": {"space_group": "Pm-3m", "cell": {"a": 3.164}, "sites": [["Hf", "1a", 0, 0, 0], ["Co", "1b", 0.5, 0.5, 0.5]]}}, "values": {"volume_Å3_per_atom": 14.55, "density_g_per_cm3": 13.55, "formation_energy_eV_per_atom": -0.419, "band_gap_eV": 0.0, "magnetic_order": "none"}, "measured": ["Measured at an unlisted temperature: a = 3.164 Å (Journal of the Less-Common Metals 64, 277, 1979; COD 1525530). The relaxed volume is 8.1% smaller."], "notes_on_the_results": {"notes": ["Relaxed HfCo: space group Pm-3m, 2 atoms in the primitive cell, 14.55 Å³ per atom, 13.55 g/cm³", "Neighbours: Hf has 8 Co at 2.66 Å and 6 Hf at 3.08 Å. Co has 8 Hf at 2.66 Å and 6 Co at 3.08 Å.", "Formation energy: −0.419 eV per atom, from hcp Hf (space group P6_3/mmc) and ferromagnetic hcp Co (space group P6_3/mmc).", "Magnetism: no moments. No lower state came from starting with parallel or opposed spins.", "Band gap (LDA): none, so it is a metal. The density of states at the Fermi level, averaged over about 0.1 eV, is 1.03 per eV per atom."]}, "run_times": {"this_calculation": ["LDA single point, 8 runs: from 1 s (2 atoms, 2,048 k-points, light settings) to 14 s (4 atoms, 1,024 k-points, spin-polarised, light settings) on 4 vCPUs, summing to 45 s.", "LDA relaxation, 2 runs (2 atoms): 6 s (3,456 k-points, 5 steps) and 12 s (6,750 k-points, 4 steps) on 4 vCPUs.", "LDA single point with band energies (2 atoms, 1,458 k-points, bands at 248 k-points): 2 s on 4 vCPUs (AMD EPYC).", "Together these used 4.3 vCPU-minutes."]}}